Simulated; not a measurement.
{"formula": "Sr3GeO5", "space_group": "P4/ncc", "property": "point defect", "of": {"defect": "As on Ge's site"}, "method": {"name": "HSE06 supercell at one k-point, with the atoms held where r²SCAN left them after a search in PBEsol, and corrected for its size", "program": "VASP 6.6.1, with our DFT code for the band gap and the permittivities, and pydefect 0.10.1 for the correction"}, "notes": ["Charges from +1 to −1 were calculated, in a supercell of 72 atoms whose images lie 10.0 Å apart. There, at one mean-value k-point, away from Γ, VASP relaxed ten defect structures with PBEsol, and then, with r²SCAN, the best at each charge that the defect held. A relaxation stops, often at its first step in the second functional, once it is predicted to gain under 4 meV more in the first or 8 meV in the second, and that gain is counted. One that runs out of steps may have up to 50 meV left. The size correction (after Kumagai and Oba) uses a static permittivity of 11.0 to 14.0 by axis.", "Only the nearest neighbours are listed, so longer bonds may be left out.", "The remaining notes are on the crystal's structure and ground state.", "The gap in r²SCAN is typically 20 to 30% too narrow, by our tests."], "caution": "Some of these results are doubtful; see the notes after them.", "values": {"host_band_gap_eV": 4.62, "stable_charges": [1, -1], "transition_levels": [{"charges": "+1/-1", "above_valence_band_eV": 3.24, "below_conduction_band_eV": 1.38}]}, "structure": {"origin_choice": 2, "cell": {"a": 7.073, "c": 11.117}, "sites": [["Sr", "4c", 0.25, 0.25, -0.0114], ["Sr", "8f", 0.0559, 0.9441, 0.25], ["Ge", "4b", 0.75, 0.25, 0], ["O", "4c", 0.25, 0.25, 0.2079], ["O", "16g", 0.163, 0.5755, 0.4023]], "relaxed_in": "r²SCAN", "starting_structure": "a calculated one from the Materials Project"}, "ground_state": {"method": "r²SCAN", "program": "our DFT code", "energy_above_hull_meV_per_atom": 6, "magnetic_order": "none"}, "notes_on_the_results": {"notes": ["VASP then ran HSE06 on three of the defect's structures and on the perfect cell, with the atoms held. Those are the states that were stable in r²SCAN or might become so, and the hybrid hasn't tested any other charge. The valence-band top is the perfect cell's highest level, moved by r²SCAN's step from its k-point to the true top, and the gap of 4.6 eV is HSE06's by our DFT code.", "As the Fermi level rises through the gap, the defect's charge goes from +1 to −1. (+1/−1) lies 3.24 eV above the valence-band top and 1.38 eV below the conduction-band bottom. It takes more than one electron at once (negative U), and there the charge 0 lies 0.45 eV higher.", "Counting from the valence-band top, the study from r²SCAN's energies, in the same gap, has (+1/−1) at 3.16 eV.", "At a charge of +1, it has 4 O at 1.70 Å, where Ge had 4 O at 1.76 Å. At a charge of −1, it has 4 O at 1.82 to 1.99 Å, where Ge had 4 O at 1.76 Å, and lies 0.4 Å off the site, and one O atom has moved 0.9 Å off its site.", "HSE06 often makes so wide a gap too narrow, by a few tenths of an eV or, in the widest, by over 2 eV, so levels may lie further from one edge or both than is given, and one just inside the true gap may be missed.", "The remaining notes are on the crystal's structure and ground state.", "The crystal's relaxation moved far from the starting structure."], "on_the_method": {"known_error": "Twenty donors' levels were 0.13 eV from measured ones on average, but the eight deeper than 0.1 eV were 0.3 off and the worst 1.2."}}, "run_times": {"this_property": ["Our DFT code, r²SCAN single point (36 atoms, 16 k-points): 11 s on 4 vCPUs (AMD EPYC).", "Our DFT code, HSE06 single point with band energies (36 atoms, 18 k-points, bands at 1 k-point): 2.1 min on 16 vCPUs (AMD EPYC).", "Our DFT code, r²SCAN single point with band energies (36 atoms, 32 k-points, bands at 4 k-points): 17 s on 4 vCPUs (AMD EPYC).", "Our DFT code, r²SCAN DFPT Γ-point phonons, permittivity and Born charges with their ground state (36 atoms, 16 k-points, further k-points of its own for the field's response): 82 s on 16 vCPUs (AMD EPYC).", "pydefect, finite-size charge corrections, 11 runs: 2 to 3 s each on 4 vCPUs (Intel Xeon), summing to 24 s.", "Its runs, timed or not, include those on the perfect crystal, and the semilocal search for the defect's structures."]}}